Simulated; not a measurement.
{"formula": "Ta3Sn", "space_group": "Pm-3n", "property": "phonon spectrum", "method": {"name": "harmonic phonons by finite displacements in r²SCAN", "program": "The DFT code for the forces and phonopy 4.13 for the interpolation, with our own scripts for the force constants and sums", "known_error": "In our tests on crystals that r²SCAN makes metals without moments, the entropy at 298 K was typically 2% from the measured one and at worst 13% too low (13 crystals), the highest optical frequency at Γ, without any longitudinal shift, typically 4% and at worst 14% (14), and the zone's boundary wasn't tested."}, "notes": ["The force constants are from frozen waves at 4 distinct wavevectors, on a superlattice that is at least 10 Å across.", "The electrons are smeared by 0.15 eV, which weakens any anomaly that comes from the Fermi surface.", "The sums over the modes are given whether or not the crystal survives to each temperature, and leave out anharmonicity, thermal expansion and the electrons' part.", "The k-points can move a metal's low modes far: in our tests a denser mesh raised one by half in one metal, and made a large imaginary one real in another.", "An instability that the Fermi surface causes between the calculated wavevectors could be missed, as could a weak one to a uniform strain.", "The Debye temperature is that of a Debye spectrum with the same mean frequency, and can lie far from the usual one, which rests on the sound waves.", "The dispersion's lines are in the reciprocal axes of the conventional cell, and run from Γ up to the wave that doubles the primitive cell. A point with * is interpolated, which is least sure for the lowest branches, and can make a real mode imaginary.", "The values leave out spin–orbit coupling."], "structure": {"cell": {"a": 5.293}, "sites": [["Ta", "6c", 0.25, 0, 0.5], ["Sn", "2a", 0, 0, 0]], "relaxed_in": "r²SCAN", "starting_structure": "a measured one from the Crystallography Open Database"}, "values": {"has_imaginary_modes": false, "highest_frequency_cm-1": 202, "optical_frequencies_at_gamma_cm-1": [79, 79, 79, 81, 81, 81, 86, 86, 86, 112, 112, 112, 183, 183, 183, 183, 183, 188, 188, 188, 199], "frequencies_at_zone_boundary_cm-1": {"X": [37, 37, 47, 47, 80, 80, 96, 96, 100, 100, 108, 108, 121, 121, 151, 151, 164, 164, 184, 184, 185, 185, 201, 201], "M": [54, 54, 92, 98, 98, 106, 107, 110, 110, 115, 115, 115, 115, 121, 141, 155, 155, 172, 174, 179, 183, 187, 187, 195], "R": [88, 88, 98, 98, 98, 98, 111, 111, 111, 111, 111, 111, 137, 137, 137, 137, 137, 137, 187, 187, 187, 187, 187, 187]}, "dispersion_cm-1": {"(ζ, 0, 0)": {"ζ = 0": [0, 0, 0, 79, 79, 79, 81, 81, 81, 86, 86, 86, 112, 112, 112, 183, 183, 183, 183, 183, 188, 188, 188, 199], "ζ = 1/8*": [11, 11, 37, 68, 68, 81, 84, 85, 86, 86, 95, 95, 111, 111, 114, 180, 180, 183, 183, 186, 187, 187, 187, 199], "ζ = 1/4*": [22, 22, 58, 58, 70, 80, 84, 90, 90, 94, 106, 106, 110, 110, 123, 173, 175, 180, 183, 183, 186, 186, 191, 201], "ζ = 3/8*": [32, 32, 51, 51, 80, 82, 94, 94, 96, 103, 103, 105, 118, 118, 135, 166, 168, 168, 184, 184, 185, 185, 197, 203], "ζ = 1/2": [37, 37, 47, 47, 80, 80, 96, 96, 100, 100, 108, 108, 121, 121, 151, 151, 164, 164, 184, 184, 185, 185, 201, 201]}, "(ζ, ζ, 0)": {"ζ = 0": [0, 0, 0, 79, 79, 79, 81, 81, 81, 86, 86, 86, 112, 112, 112, 183, 183, 183, 183, 183, 188, 188, 188, 199], "ζ = 1/8*": [16, 25, 45, 62, 69, 80, 83, 86, 88, 93, 99, 100, 110, 113, 114, 179, 180, 181, 182, 183, 187, 187, 189, 199], "ζ = 1/4*": [34, 52, 54, 70, 75, 89, 91, 91, 94, 108, 111, 113, 114, 118, 121, 170, 173, 176, 177, 184, 186, 188, 188, 199], "ζ = 3/8*": [48, 52, 84, 88, 90, 93, 101, 101, 103, 112, 115, 119, 119, 126, 136, 158, 162, 173, 174, 183, 185, 186, 186, 197], "ζ = 1/2": [54, 54, 92, 98, 98, 106, 107, 110, 110, 115, 115, 115, 115, 121, 141, 155, 155, 172, 174, 179, 183, 187, 187, 195]}, "(ζ, ζ, ζ)": {"ζ = 0": [0, 0, 0, 79, 79, 79, 81, 81, 81, 86, 86, 86, 112, 112, 112, 183, 183, 183, 183, 183, 188, 188, 188, 199], "ζ = 1/8*": [28, 28, 50, 63, 71, 71, 89, 89, 94, 96, 96, 106, 111, 113, 113, 179, 179, 180, 182, 183, 183, 190, 190, 199], "ζ = 1/4*": [60, 60, 67, 68, 80, 80, 100, 100, 108, 108, 114, 117, 117, 122, 124, 170, 171, 171, 176, 182, 182, 190, 190, 194], "ζ = 3/8*": [78, 80, 87, 87, 92, 92, 111, 111, 115, 115, 119, 119, 119, 120, 128, 155, 156, 156, 181, 184, 184, 188, 188, 189], "ζ = 1/2": [88, 88, 98, 98, 98, 98, 111, 111, 111, 111, 111, 111, 137, 137, 137, 137, 137, 137, 187, 187, 187, 187, 187, 187]}}, "density_of_states": {"bin_width_cm-1": 20, "percent_of_modes": [0, 2, 7, 7, 16, 22, 8, 4, 12, 22, 1]}, "mean_frequency_cm-1": 127, "mean_frequency_by_element_cm-1": {"Ta": 116, "Sn": 159}, "debye_temperature_of_the_mean_frequency_K": 243, "widest_gap_cm-1": 0, "zero_point_energy_meV_per_atom": 23.5, "vibrational_free_energy_meV_per_atom": {"50 K": 23, "100 K": 17, "200 K": -7, "298 K": -43, "600 K": -197, "1000 K": -461}, "vibrational_entropy_J_per_K_mol_atoms": {"50 K": 5.2, "100 K": 15.5, "200 K": 30.2, "298 K": 39.7, "600 K": 56.8, "1000 K": 69.5}, "isochoric_heat_capacity_J_per_K_mol_atoms": {"50 K": 10.2, "100 K": 18.8, "200 K": 23.1, "298 K": 24.1, "600 K": 24.7, "1000 K": 24.9}, "isochoric_specific_heat_at_298_K_J_per_g_K": 0.146, "mean_on_site_force_constant_N_per_m": {"Ta": 162, "Sn": 190}, "rms_displacement_along_one_axis_at_298_K_Å": {"Ta": 0.074, "Sn": 0.073}, "rms_displacement_along_one_axis_at_0_K_Å": {"Ta": 0.031, "Sn": 0.033}}, "ground_state": {"method": "r²SCAN", "program": "dft", "energy_above_hull_meV_per_atom": 0, "magnetic_order": "none"}, "notes_on_the_results": {"notes": ["The zone's boundary is listed only where a wave doubles the cell. The softest mode there has 79% of its kinetic energy on Ta and 21% on Sn.", "The spectrum has no gap wider than 6 cm⁻¹."]}, "run_times": {"this_property": ["r²SCAN single point (8 atoms, 864 k-points): 11 s on 4 vCPUs (Intel Xeon).", "r²SCAN single point, 8 runs: from 27 s (8 atoms, 864 k-points) to 2.0 min (16 atoms, 432 k-points) on 16 vCPUs, summing to 9.2 min.", "phonopy, phonon spectrum and thermal properties from given force constants (8 atoms): 2 s on 4 vCPUs (Intel Xeon).", "phonopy, phonon density of states from given force constants (8 atoms): 1 s on 4 vCPUs (Intel Xeon).", "phonopy, phonon dispersion from given force constants (8 atoms): 1 s on 4 vCPUs (Intel Xeon).", "Together these used 2.5 vCPU-hours."]}}